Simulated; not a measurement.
{"formula": "Ca5Cu2Cd", "space_group": "I4/mcm", "property": "Bader charges", "method": {"name": "r²SCAN, with Bader's analysis of the density", "program": "our DFT code", "known_error": "In our tests on over 100 crystals, our DFT code's and VASP's mean charges of an element differed by 0.01 e in the median, and by about 0.3 e at most, in perchlorates, where our DFT code's match a calculation with all the electrons."}, "notes": ["Sites are numbered by element in the order of the structure's list, and are given only where an element's atoms differ by 0.05 e or more.", "A Bader charge is not an oxidation state: in a salt it's usually smaller, and in an alloy it also counts how the atoms share the space.", "Our own script averages the atoms' charges, and gives any maximum of the density on a bond between two like atoms of a non-metal or metalloid to those atoms.", "Electrons between the atoms, as in an electride, count as an atom's unless the density has a maximum there."], "values": {"mean_charges_e": {"Ca": 1.23, "Cu": -1.74, "Cd": -2.69}, "charges_of_unlike_sites_e": {"Ca1": 1.19, "Ca2": 1.25}, "mean_basin_volumes_Å3": {"Ca": 18.1, "Cu": 37.4, "Cd": 64.4}}, "structure": {"cell": {"a": 7.893, "c": 14.735}, "sites": [["Ca", "4c", 0, 0, 0], ["Ca", "16l", 0.1696, 0.6696, 0.1394], ["Cu", "8h", 0.3895, 0.8895, 0], ["Cd", "4a", 0, 0, 0.25]], "relaxed_in": "r²SCAN", "starting_structure": "a calculated one from the Materials Project"}, "ground_state": {"method": "r²SCAN", "program": "our DFT code", "energy_above_hull_meV_per_atom": 0, "magnetic_order": "none"}, "run_times": {"this_property": ["Our DFT code, r²SCAN single point with Bader charges (16 atoms, 200 k-points): 45 s on 4 vCPUs (AMD EPYC)."]}}